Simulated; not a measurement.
{"formula": "Y5MgIn6", "space_group": "Immm", "property": "orbital make-up of the electronic states", "method": {"name": "r²SCAN, with Löwdin's projections of the states", "program": "our DFT code", "known_error": "In our tests on 61 crystals, our DFT code and VASP agreed within 0.05 eV on a centre and 1 point on a share nine times in ten, but another choice of orbitals often changes a share by 10 to 60% of itself, and typically moves a centre by 0.1 eV, or by 0.3 for an early metal's d and 0.7 for a metal's p."}, "notes": ["Our DFT code projects the states on free atoms' orbitals, made orthogonal by Löwdin's method, and our own script averages over energy, so counts and shares are approximate.", "A shell's centre is the mean energy of the middle 80% of its filled states, over all its element's atoms, and its marks are the means around their 10% and 90% points. Its count includes its share of the bonds, so a formally empty shell has one too.", "Energies are from the Fermi level, and states are counted down to −17 eV. A shell may have gaps between its marks, so its centre is a mean and needn't be a level. Weight in a distant band can pull a mark far out, and the centre too.", "Densities of states are of both spins, and are converged to about 5%, except beside narrow peaks and in dips. Those at the Fermi level are averaged over about 0.1 eV, so beside a steep edge they take in its tail.", "The rest of the states lies in shells that aren't named, such as most elements' outer s, or in no orbital, as between the atoms. Most metals' empty p shells aren't projected on, so their neighbours' counts and shares take in part of that weight.", "The d shell of Y is wide enough to take in part of the neighbours' states, so its weight in the filled states and at the Fermi level can be too high.", "These states are calculated without spin–orbit coupling, which would split In 5p."], "values": {"filled_shells": {"Y 4d": {"electrons_per_atom": 2.2, "centre_eV": -1.86, "lower_mark_eV": -5.4, "upper_mark_eV": -0.3}, "In 5s": {"electrons_per_atom": 1.2, "centre_eV": -5.71, "lower_mark_eV": -7.5, "upper_mark_eV": -2.7}, "In 5p": {"electrons_per_atom": 2.3, "centre_eV": -2.22, "lower_mark_eV": -5.7, "upper_mark_eV": -0.6}}, "states_at_the_fermi_level_per_eV_per_atom": 0.56, "mean_states_per_eV_per_atom_in_ranges_from_the_fermi_level": {"−1.5 to 0 eV": 0.6, "−0.3 to 0 eV": 0.53, "0 to 0.3 eV": 0.57, "0 to 1.5 eV": 0.63}, "shares_at_the_fermi_level_percent": {"Y 4d": 66, "In 5p": 24, "In 5s": 3, "the rest": 7}, "states_at_the_fermi_level_per_eV_per_atom_of_its_element": {"Y 4d": 0.88, "In 5s": 0.036, "In 5p": 0.26}}, "structure": {"cell": {"a": 4.822, "b": 8.785, "c": 14.612}, "sites": [["Y", "2a", 0, 0, 0], ["Y", "4i", 0, 0, 0.3449], ["Y", "4j", 0.5, 0, 0.169], ["Mg", "2d", 0.5, 0, 0.5], ["In", "4h", 0, 0.2511, 0.5], ["In", "8l", 0, 0.2496, 0.1677]], "relaxed_in": "r²SCAN", "starting_structure": "a calculated one from the Alexandria database"}, "ground_state": {"method": "r²SCAN", "program": "our DFT code", "energy_above_hull_meV_per_atom": 51, "magnetic_order": "none"}, "notes_on_the_results": {"notes": ["Within 1.5 eV of the Fermi level the density of states, per eV and atom and averaged over about 0.1 eV, is highest (0.76) at +0.60 eV. Within 1.5 eV of the Fermi level it is lowest (0.49) at −0.25 eV.", "The remaining notes are on the crystal's structure and ground state.", "The crystal's relaxation began in space group C2/m with 12 atoms in the primitive cell, and ended within 0.03 Å of the higher symmetry of space group Immm."]}, "run_times": {"this_property": ["Our DFT code, r²SCAN single point with density of states (12 atoms, 200 k-points, 1,134-point k-mesh for the density of states): 59 s on 16 vCPUs (Intel Xeon)."]}}